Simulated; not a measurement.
{"formula": "BaGa(PO4)2", "space_group": "C2/m", "property": "magnetic moments under pressure", "method": {"name": "r²SCAN, from cells of slightly less and more volume with the shape and atoms relaxed, at 0 K", "program": "dft", "known_error": "In our tests of r²SCAN on three strongly magnetic metals, the net moment's fall with pressure was within 12% of the measured one in two of them, but three times too small in YFe₂, and in 29 crystals whose d ln m/d ln V was 1 or more, another meta-GGA found no magnetic order in half, and typically differed by a factor of two in the rest."}, "notes": ["The remaining notes are on the crystal's structure and ground state.", "r²SCAN can give a metal moments that are too large, or that the real one lacks, and can choose the wrong order."], "caution": "Some of these results are doubtful; see the notes after them.", "structure": {"cell": {"a": 8.073, "b": 5.167, "c": 7.777, "beta": 94.58}, "sites": [["Ba", "2a", 0, 0, 0], ["Ga", "2c", 0, 0, 0.5], ["P", "4i", 0.3749, 0, 0.7008], ["O", "4i", 0.2397, 0, 0.5498], ["O", "4i", 0.3142, 0, 0.881], ["O", "8j", 0.0171, 0.2563, 0.3168]], "relaxed_in": "r²SCAN", "starting_structure": "a calculated one from the Alexandria database"}, "values": {"log_moment_slope_with_log_volume": 0.29, "hydrostatic_bulk_modulus_GPa": 52.1}, "ground_state": {"method": "r²SCAN", "program": "dft", "energy_above_hull_meV_per_atom": 83, "magnetic_order": "ferromagnetic", "kind_of_order_is_decided_in_this_method": false}, "notes_on_the_results": {"notes": ["With 2% less and more volume (steps of 0.02 in ln V), and the shape and atoms relaxed, in the same magnetic order, the pressure changes by +1.14 and −0.94 GPa, which is a bulk modulus of 52.1 GPa. Each 1% of volume changes a by 0.55%, b by 0.11% and c by 0.30%, and the angles too.", "The integral of the spin density's size, which is 0.10 μB per atom, changes by −0.49% when squeezed and by +0.68% when stretched, so d ln m/d ln V is 0.29. The net moment doesn't change.", "Its elastic constants didn't settle whether the structure is mechanically stable, and these results are for it with its symmetry kept.", "The remaining notes are on the crystal's structure and ground state.", "The magnetic order is undecided, since the lowest states are too close to rank with confidence.", "The ground state's Fermi level lies about 0.4 eV below a gap of about 5.5 eV, with 1 hole between them for every 12 atoms. The crystal's carriers and moments are those of holes in its anions' p bands. A functional without exact exchange spreads such holes too far, and so can a hybrid on the same symmetric structure. A real crystal would probably trap them, on single anions or in bonds between two, and not be a magnetic metal."]}, "run_times": {"this_property": ["r²SCAN relaxation in a fixed cell, 7 runs (12 atoms, 576 k-points, spin-polarised): from 35 s (3 steps) to 74 s (6 steps) on 16 vCPUs (AMD EPYC), summing to 6.2 min."]}}